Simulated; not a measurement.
{"formula": "RuP4", "space_group": "P-1", "property": "the band gap in the modified Becke–Johnson potential, a semilocal stand-in for a hybrid", "method": {"name": "the mBJ potential, starting from the crystal as relaxed in r²SCAN", "program": "VASP 6.6.1", "run_in": "mBJ", "in_general": "Tran and Blaha's potential (2009) is made for gaps. It is self-consistent on the ground state's structure and magnetic order, without spin–orbit coupling. In our tests against measured gaps, it erred by 0.2 eV without bias for 29 common s–p semiconductors, where r²SCAN was 0.55 too low. mBJ averaged 0.7 too low for wide-gap insulators, 0.4 for empty d shells and 1.3 for copper(I). Open d shells can be far off. VASP gives the potential and its levels, and our own scripts find the band edges.", "caveats": ["The authors of mBJ fitted its two parameters to the measured band gaps of 23 solids, and this crystal may have been among them."]}, "values": {"band_gap_in_mBJ_in_eV": 1.48, "excess_of_the_least_direct_gap_over_the_band_gap_in_mBJ_in_eV": 0.17}, "structure": {"cell": {"a": 4.732, "b": 7.17, "c": 7.548, "alpha": 111.1, "beta": 90.37, "gamma": 100.52}, "sites": [["Ru", "1a", 0, 0, 0], ["Ru", "2i", 0.0587, 0.6265, 0.3291], ["P", "2i", 0.1787, 0.1616, 0.7849], ["P", "2i", 0.2059, 0.7042, 0.8759], ["P", "2i", 0.273, 0.4272, 0.4508], ["P", "2i", 0.3409, 0.914, 0.5625], ["P", "2i", 0.3912, 0.1691, 0.2316], ["P", "2i", 0.4016, 0.6317, 0.0993]], "relaxed_in": "r²SCAN", "starting_structure": "a measured one from the Crystallography Open Database"}, "notes_on_the_results": {"notes": ["Band gap in mBJ, by VASP, on the structure that r²SCAN gave: 1.48 eV, indirect, from a point near k = (−0.26, 0.38, 0.26) to a point near k = (−0.18, 0.06, 0.35). At their nearest, the two edges' k-points lie 0.28 Å⁻¹ apart. The least direct gap is 1.65 eV, at a point near k = (−0.23, 0.28, 0.25). Here k is in the reciprocal axes of the conventional cell.", "The potential's strength c, which follows from the cell's mean of |∇ρ|/ρ, is 1.17. Becke and Johnson's own potential has c = 1.", "Band gap in r²SCAN itself, by our DFT code in the ground state: 1.31 eV, indirect, from a point near k = (−0.23, 0.37, 0.23) to a point near k = (−0.18, 0.06, 0.36)."]}, "run_times": {"this_calculation": ["VASP, mBJ ground state and band-edge search (15 atoms, 45 k-points): 9.8 min on 16 vCPUs (AMD EPYC)."]}}